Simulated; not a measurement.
{"formula": "NaTlTeF6", "space_group": "P-31c", "property": "effective masses", "method": {"name": "r²SCAN without spin–orbit coupling or phonons, as the bare bands' conductivity masses, averaged over each edge's carriers at 300 K", "program": "The DFT code and BoltzTraP2 26.3.1", "known_error": "Without spin–orbit coupling, masses in compounds of Tl, Pb, Bi, Po or At can be far off, and in our tests on two lead chalcogenides were about four times the measured ones or more."}, "notes": ["A carrier's mass is the harmonic mean over directions.", "The distance to the next band is the least at one k-point, among the states within 0.1 eV of the edge.", "Spin–orbit coupling on its heavy atoms can change the masses markedly.", "Coordinates of k are in the reciprocal axes of the conventional cell.", "The remaining notes are on the crystal's structure and ground state.", "Without spin–orbit coupling, the gap in r²SCAN of a halide of Tl or Pb is typically about 10% too narrow.", "With spin–orbit coupling a gap in r²SCAN is usually too narrow, so it needn't be nearer the real one than the gap without."], "values": {"electron_mass_mₑ": 2.0, "electron_masses_by_direction_mₑ": {"in the ab plane": 2.4, "along c": 1.6}, "electron_density_of_states_mass_mₑ": 5.6, "effective_density_of_conduction_states_at_300_K_per_cm3": 3.3e+20, "conduction_bottom_at": "near k = (0.57, −0.29, 0.42)", "distance_to_the_next_conduction_band_eV": 0.0, "hole_mass_mₑ": 1.4, "hole_masses_by_direction_mₑ": {"in the ab plane": 1.7, "along c": 1.0}, "hole_density_of_states_mass_mₑ": 1.4, "effective_density_of_valence_states_at_300_K_per_cm3": 4.1e+19, "valence_top_at": "Γ", "distance_to_the_next_valence_band_eV": 0.39}, "structure": {"cell": {"a": 5.939, "c": 11.474}, "sites": [["Na", "2c", "1/3", "2/3", 0.25], ["Tl", "2b", 0, 0, 0], ["Te", "2d", "2/3", "1/3", 0.25], ["F", "12i", 0.028, 0.388, 0.6499]], "relaxed_in": "r²SCAN", "starting_structure": "a calculated one from the Alexandria database"}, "ground_state": {"method": "r²SCAN", "program": "dft", "energy_above_hull_meV_per_atom": 94, "magnetic_order": "none"}, "run_times": {"this_property": ["r²SCAN single point with band energies, 3 runs (18 atoms, 32 k-points): from 7 s (bands at 1 k-point) to 20 s (bands at 26 k-points) on 4 vCPUs (Intel Xeon), summing to 43 s.", "r²SCAN single point with band energies, 4 runs (18 atoms, 32 k-points): from 12 s to 19 s (both of those: bands at 320 k-points) on 16 vCPUs, summing to 69 s.", "BoltzTraP2, band interpolation and Boltzmann transport (18 atoms, 6 bands, 373 irreducible k-points): 17 s on 4 vCPUs (Intel Xeon).", "Together these used 22 vCPU-minutes."]}}